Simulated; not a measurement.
{"formula": "Mn3(SeO3)3·H2O", "space_group": "P-1", "property": "effective masses", "method": {"name": "r²SCAN+U without spin–orbit coupling or phonons, as the bare bands' conductivity masses, averaged over each edge's carriers at 300 K", "program": "The DFT code and BoltzTraP2 26.3.1"}, "notes": ["A carrier's mass is the harmonic mean over directions.", "The distance to the next band is the least at one k-point, among the states within 0.1 eV of the edge.", "The moments are held in their order, which a real crystal may have lost at 300 K. Another order, even of nearly the same energy, can halve or double a heavy mass.", "Values are capped at 50 mₑ. A heavier mass is only rough, and the interpolation's noise can make it far too light.", "These masses can depend strongly on the U, and with the same U two codes differed by a quarter in one of our tests. Real carriers in such a crystal may hop as small polarons, which are left out.", "The remaining notes are on the crystal's structure and ground state.", "In our tests on oxides of divalent Mn or Ni, the gap in r²SCAN with a U was mostly too narrow, by up to 1.8 eV.", "r²SCAN+U can choose the wrong magnetic order, or give one to a crystal that really has none."], "caution": "Some of these results are doubtful; see the notes after them.", "values": {"electron_mass_mₑ": 13, "electron_masses_by_direction_mₑ": {"at 15° from a": 5.4, "at 8° from [01−1]": 36, "at 13° from [1−1−1]": 37}, "electron_density_of_states_mass_mₑ": 10, "effective_density_of_conduction_states_at_300_K_per_cm3": 8.4e+20, "distance_to_the_next_conduction_band_of_its_spin_eV": 0.0, "hole_mass_mₑ": 2.6, "hole_masses_by_direction_mₑ": {"at 6° from [1−1−1]": 1.0, "at 15° from [11−1]": 5.0, "at 8° from [1−11]": "over 50"}, "hole_density_of_states_mass_mₑ": 3.5, "effective_density_of_valence_states_at_300_K_per_cm3": 1.6e+20, "distance_to_the_next_valence_band_of_its_spin_eV": 0.3}, "structure": {"cell": {"a": 8.317, "b": 8.334, "c": 9.012, "alpha": 65.57, "beta": 68.66, "gamma": 68}, "sites": [["Mn", "1a", 0, 0, 0], ["Mn", "1h", 0.5, 0.5, 0.5], ["Mn", "2i", 0.0358, 0.6569, 0.7984], ["Mn", "2i", 0.1705, 0.304, 0.578], ["H", "2i", 0.1364, 0.9687, 0.2959], ["H", "2i", 0.1946, 0.0465, 0.396], ["Se", "2i", 0.2115, 0.5744, 0.2182], ["Se", "2i", 0.3312, 0.8367, 0.6891], ["Se", "2i", 0.3364, 0.2184, 0.8984], ["O", "2i", 0.0574, 0.4449, 0.3353], ["O", "2i", 0.0662, 0.7767, 0.2387], ["O", "2i", 0.1457, 0.8185, 0.8559], ["O", "2i", 0.1525, 0.0779, 0.2959], ["O", "2i", 0.1551, 0.3856, 0.9584], ["O", "2i", 0.2518, 0.0457, 0.946], ["O", "2i", 0.2675, 0.0474, 0.5513], ["O", "2i", 0.2939, 0.7028, 0.6097], ["O", "2i", 0.3195, 0.497, 0.3717], ["O", "2i", 0.3579, 0.3053, 0.6844]], "relaxed_in": "r²SCAN+U (U = 1.7 eV on Mn)", "starting_structure": "a measured one from the Crystallography Open Database"}, "ground_state": {"method": "r²SCAN+U", "program": "dft", "energy_above_hull_meV_per_atom": 0, "magnetic_order": "antiferromagnetic"}, "notes_on_the_results": {"notes": ["Holes: 1.03 mₑ at 6° from [1−1−1], 4.95 at 15° from [11−1] and 3900 at 8° from [1−11], with a harmonic mean of 2.56. Their density-of-states mass, with all bands and valleys, is 3.46 mₑ. At the edge's own wavevector, the next band of its spin lies 0.50 eV lower. Among the states within 0.1 eV of the edge, that vertical distance falls to about 0.30 eV.", "The magnetic cell is twice as large as the crystal's primitive cell. That folds the bands, so the next band can be the same one, brought from another wavevector."], "on_the_method": {"known_error": "We have no test on magnets or on bands as narrow as its electrons', whose masses depend strongly on the functional and the U, and whose real carriers often hop as small polarons."}}, "run_times": {"this_property": ["r²SCAN+U single point with band energies, 10 runs (72 atoms, 48 k-points, spin-polarised): from 63 s (bands at 2 k-points) to 7.4 min (bands at 160 k-points) on 16 vCPUs (AMD EPYC), summing to 49 min.", "BoltzTraP2, band interpolation and Boltzmann transport (72 atoms, 16 bands, 507 irreducible k-points): 5 s on 4 vCPUs (AMD EPYC).", "Together these used 13 vCPU-hours."]}}